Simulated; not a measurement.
{"formula": "MoMnRhGe", "space_group": "F-43m", "property": "magnetocrystalline anisotropy and orbital moments", "method": {"name": "r²SCAN with spin–orbit coupling, by second variation with a local stand-in for r²SCAN's exchange–correlation kernel in the spins' response", "program": "dft", "known_error": "We haven't tested its orbital moments against measurements."}, "notes": ["Orbital moments are means over a site's atoms, within atomic spheres, in second variation, and positive where parallel to the atom's spin.", "The finest k-mesh has 729 points, with 44 empty bands and a smearing of 0.1 eV.", "The remaining notes are on the crystal's structure and ground state.", "r²SCAN can give a metal moments that are too large, or that the real one lacks, and can choose the wrong order."], "structure": {"cell": {"a": 6.075}, "sites": [["Mo", "4a", 0, 0, 0], ["Mn", "4c", 0.25, 0.25, 0.25], ["Rh", "4b", 0.5, 0.5, 0.5], ["Ge", "4d", 0.75, 0.75, 0.75]], "relaxed_in": "r²SCAN", "starting_structure": "a calculated one from the Alexandria database"}, "values": {"anisotropy_constant_MJ_per_m3": null, "spin_magnetisation_T": 0.44, "orbital_moments_μB": {"spins along a": {"Mo": 0.007, "Mn": 0.018, "Rh": -0.006}}}, "ground_state": {"method": "r²SCAN", "program": "dft", "energy_above_hull_meV_per_atom": 110, "magnetic_order": "ferrimagnetic"}, "notes_on_the_results": {"notes": ["Spin–orbit coupling is added to the collinear state by second variation. In r²SCAN the spin moments within atomic spheres are Mo −1.07, Mn 3.28, Rh 0.12 μB.", "The crystal and its order are cubic, so to second order in the coupling no direction is favoured. The fourth-order constant that is left isn't calculated. In a metal it is usually some hundredths of a MJ/m³, but can be much more where an atom has a large orbital moment."]}, "run_times": {"this_property": ["r²SCAN single point with force-theorem magnetic anisotropy (4 atoms, 9×9×9 k-mesh, spin-polarised): 36 s on 4 vCPUs (Intel Xeon)."]}}